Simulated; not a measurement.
{"formula": "GaAlSb2", "space_group": "I-42d", "property": "piezoelectric response", "method": {"name": "r²SCAN+rVV10, from the Berry phases and stresses of strained cells, the Born charges and the vibrations at Γ, at 0 K, with the response to a field in r²SCAN", "program": "dft", "known_error": "In our tests of r²SCAN on three crystals like wurtzite, d₃₃ was 2 to 20% from the measured one, and a soft crystal's coefficients, or those whose electrons' and atoms' parts largely cancel, can be much further off."}, "notes": ["The coefficients are the independent ones of one domain, in Voigt's notation, with x along a and y in the plane of a and b. e is for a held strain, and d for a free crystal.", "The values leave out spin–orbit coupling.", "The remaining notes are on the crystal's structure and ground state.", "Without spin–orbit coupling, a narrow gap in r²SCAN+rVV10 of a compound of Sb, Te, Hg or Tl can be too wide as well as too narrow.", "With spin–orbit coupling a gap in r²SCAN+rVV10 is usually too narrow, so it needn't be nearer the real one than the gap without."], "caution": "Some of these results are doubtful; see the notes after them.", "values": {"largest_longitudinal_e_C_per_m2": 0.17, "largest_longitudinal_d_pC_per_N": 2.0, "largest_shear_d_pC_per_N": 3.7, "size_of_hydrostatic_d_pC_per_N": 0.0, "largest_longitudinal_g_mV_m_per_N": 16.8, "largest_thickness_coupling_k2_percent": 0.2, "largest_shear_thickness_coupling_k2_percent": 0.4, "largest_clamped_film_e31f_C_per_m2": 0.15, "largest_harvesting_figure_GPa": 0.2, "e_C_per_m2": {"e14": -0.14, "e36": -0.15}, "d_pC_per_N": {"d14": -3.4, "d36": -3.7}, "elastic_constants_GPa": {"C11": 88.3, "C12": 40.9, "C13": 41.6, "C33": 87.2, "C44": 42.6, "C66": 42.2}}, "structure": {"cell": {"a": 6.141, "c": 12.228}, "sites": [["Ga", "4a", 0, 0, 0], ["Al", "4b", 0, 0, 0.5], ["Sb", "8d", 0.2476, 0.25, 0.125]], "relaxed_in": "r²SCAN+rVV10", "starting_structure": "a calculated one from the Alexandria database"}, "ground_state": {"method": "r²SCAN+rVV10", "program": "dft", "energy_above_hull_meV_per_atom": 3, "magnetic_order": "none"}, "notes_on_the_results": {"notes": ["The longitudinal e is largest in size along (x, y, z) = (0.58, 0.58, 0.58), at −0.17 C/m². Of that, −0.68 comes from the electrons with the atoms held, and +0.51 from the atoms' shifts.", "A plate's most nearly longitudinal thickness vibration has a coupling k² of up to 0.2%, with the plate's normal along (x, y, z) = (0.58, 0.58, 0.58). Along it, the static permittivity with the cell held is 13.4, and the stiffness against stretching is 114 GPa. A shear thickness vibration's k² is up to 0.4%, with the normal along (x, y, z) = (0.71, 0.00, 0.71). Its motion is along (x, y, z) = (0.00, 1.00, 0.00), with an e of 0.15 C/m² in size and a stiffness at zero field of 42.4 GPa. The static permittivity along that normal is 13.4.", "In a film that its substrate holds in the plane, the transverse coefficient e₃₁,f, which is the charge on its faces for a stretch in the plane, is up to 0.15 C/m² in size, with the film's normal along c. With that normal, e₃₁,f is −0.15 C/m² for a stretch along (x, y, z) = (0.71, 0.71, 0.00), against +0.15 for one across that. Of the −0.15, −0.59 comes from the electrons with the atoms held, and +0.44 from the atoms' shifts, to which the vibration at 311 cm⁻¹ (80% Al and 19% Sb, by kinetic energy) gives +0.26. The harvesting figure e₃₁,f²/ε is up to 0.2 GPa, with the normal along c, where the film's relative permittivity is 13.4.", "In size, the largest longitudinal d is 2.0 pC/N, along (x, y, z) = (0.58, 0.58, 0.58). The largest voltage coefficient g of a plate with electrodes on its faces, which is d over the free crystal's permittivity, both along its normal, is 16.8 mV m/N, along (x, y, z) = (0.58, 0.58, 0.58). The largest shear coefficient of any cut is 3.7 pC/N in size, with the field along c, and the shear in the plane normal to the field. The crystal isn't polar, so an equal pressure on all sides gives no polarisation.", "The electrons' and the atoms' parts largely cancel, so e and the figures that follow from it are rough."]}, "run_times": {"this_property": ["r²SCAN+rVV10 finite-difference Γ-point phonons with their ground state (8 atoms, 5×5×5 k-mesh): 48 s on 16 vCPUs (AMD EPYC).", "r²SCAN DFPT permittivity and Born charges with their ground state (8 atoms, 5×5×5 k-mesh, 9×9×9 k-mesh for the density and further k-points of its own for the field's response): 66 s on 16 vCPUs (AMD EPYC).", "r²SCAN+rVV10 single point with Berry-phase polarisation, 3 runs (8 atoms, 6×6×6 k-mesh): 54 to 64 s each on 4 vCPUs (AMD EPYC), summing to 2.9 min.", "r²SCAN+rVV10 single point with Berry-phase polarisation, 2 runs (8 atoms, 6×6×6 k-mesh): 26 to 33 s each on 16 vCPUs (AMD EPYC).", "Together these used 58 vCPU-minutes."]}}